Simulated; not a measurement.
{"material": "amorphous Zr₅₅Ta₃₁Nb₇Ti₇ oxide", "family": "optical oxide films and glasses", "design": {"base": "Zr", "second": "Ti", "second_percent": 7, "third": "Nb", "third_percent": 7, "fourth": "Ta", "fourth_percent": 31}, "nominal_atomic_percent": {"Nb": 2.19, "O": 68.65, "Ta": 9.72, "Ti": 2.19, "Zr": 17.24}, "method": "One cell of this glass, which learned potentials quenched from the melt and DFT then relaxed. One cell's values scatter about the glass's. Springs kept the hot anions from pairing. So fast a quench leaves more disorder than a real glass has, and the composition may really crystallise or unmix. VASP then calculated the cells in r²SCAN+rVV10 at one k-point, without spin. A learned potential proposes how the ions follow a strain or a field, and directions in which it slides are pinned. That can leave one cell's modulus a fifth too high. The moduli are Voigt's averages, an upper bound. Neighbours are counted within 1.32 times the cation's usual distance to its three nearest anions, and their means are over the cations. The mean bond length averages each kind of bond's median. The formation energy is from the elements' crystals and molecules, with no correction. The electrons' responses are plain r²SCAN's. The spectrum is of independent electrons on a finer mesh, with the empty bands raised by HSE06's shift. Tauc's line is fitted where α is 30,000 to 200,000 per cm, and no gap is given where it ends well below the cells' lowest transitions. The index is at 633 nm, from ε∞ in a finite field, with that spectrum's dispersion.", "check_against_measurements": {"summary": "Against measurements on dense films and bulk glasses of oxides and oxynitrides, this method's mean error, and its root-mean-square error in a change, were: density 1% low and 5% (45 cases); Young's modulus 18% low and 21% (29 cases); index 1% high and 3% (34 cases); dielectric constant κ 3% low and 37% (76 cases); Tauc gap 13% low and 23% (31 cases, and 1 with no value). Over amorphous materials of all sorts, they were 1% high and 2% for 50 bond lengths, and 1% high and 13% for 53 coordination numbers. No formation energy or thermal conductivity was compared.", "properties": {"density": {"bar": "met", "least_change_taken_as_resolved": "12%"}, "Young's modulus": {"bar": "missed, with an error in a change of 21% (23% among films), against a bar of 11% and 64% for predicting no change", "least_change_taken_as_resolved": "26%"}, "refractive index": {"bar": "missed, with an error in a change of 4.1% among films, against a bar of 3.5% and 19% for predicting no change", "least_change_taken_as_resolved": "7%"}, "dielectric constant κ": {"bar": "missed, with an error in a change of 37% (45% among films), against a bar of 15% and 90% for predicting no change", "least_change_taken_as_resolved": "57%"}, "Tauc gap": {"bar": "missed, with an error in a change of 23%, against a bar of 9% and 39% for predicting no change", "least_change_taken_as_resolved": "26%"}, "mean bond length": {"bar": "missed, with an error in a change of 2.7% among films, against a bar of 2% and 22% for predicting no change", "least_change_taken_as_resolved": "4%"}, "mean coordination number": {"bar": "missed, with an error in a change of 13% (15% among films), against a bar of 10% and 69% for predicting no change", "least_change_taken_as_resolved": "17%"}}}, "known_limit": "In the comparison with measurements, five of nine films with much La or Zr had a calculated κ of 1.6 to 1.8 times the measured one, though two of LaLuO₃ had a third too little. So a rise in κ that comes from adding either may not be real.", "atoms_in_the_cell": {"Nb": 2, "O": 68, "Ta": 10, "Ti": 2, "Zr": 17}, "density_g_per_cm3": 6.049, "youngs_modulus_gpa": 107.489, "mean_coordination": 6.129, "mean_bond_length_angstrom": 2.059, "formation_energy_ev_per_atom": -3.353, "static_dielectric_constant": 20.415, "refractive_index": 2.156, "tauc_gap_ev": 4.526, "bulk_modulus_gpa": 102.076, "shear_modulus_gpa": 40.577, "electronic_dielectric_constant": 4.473, "hse06_gap_between_levels_at_gamma_ev": 4.639, "failures": [], "structure_from_the_learned_potential": {"cubic_cell_side_angstrom": 10.929, "positions_angstrom": {"Nb": [[7.669, 9.103, 8.326], [6.374, 4.533, 3.999]], "O": [[10.732, 1.426, 4.489], [3.955, 6.133, 7.588], [8.841, 10.263, 7.258], [5.614, 3.21, 10.691], [1.888, 1.989, 0.153], [2.067, 10.92, 8.837], [4.113, 2.123, 2.175], [6.316, 8.261, 0.523], [1.607, 3.293, 6.772], [5.276, 0.772, 4.631], [2.571, 6.747, 10.613], [5.519, 3.563, 7.48], [1.048, 3.665, 3.726], [0.008, 8.347, 9.291], [9.299, 3.351, 1.238], [3.034, 4.188, 1.062], [4.284, 8.184, 5.127], [3.955, 1.031, 10.269], [8.77, 10.607, 1.554], [8.447, 7.876, 9.783], [4.712, 4.984, 3.064], [2.698, 1.664, 4.199], [6.532, 7.358, 8.418], [10.453, 2.863, 9.097], [7.939, 2.195, 9.608], [5.186, 6.256, 10.433], [0.805, 7.254, 1.835], [2.724, 5.35, 5.209], [2.86, 10.68, 1.643], [9.933, 7.467, 4.283], [0.115, 5.717, 6.194], [10.75, 5.526, 8.634], [1.686, 10.63, 6.209], [7.702, 5.769, 0.953], [7.732, 5.713, 3.733], [9.044, 8.062, 1.432], [1.417, 7.951, 6.855], [6.124, 10.046, 8.716], [2.27, 5.558, 2.868], [2.954, 9.997, 4.017], [10.746, 0.529, 10.258], [10.231, 1.7, 6.918], [5.536, 5.994, 5.263], [8.686, 1.998, 3.373], [0.905, 9.604, 0.618], [6.712, 3.595, 2.397], [6.961, 3.079, 5.067], [7.413, 4.845, 9.532], [10.167, 5.294, 2.899], [0.137, 9.886, 3.29], [4.164, 1.206, 7.174], [9.262, 7.741, 7.053], [8.504, 3.751, 7.267], [7.605, 8.302, 3.585], [6.917, 8.737, 6.346], [8.704, 10.737, 4.546], [5.577, 10.436, 2.352], [7.158, 1.486, 6.964], [3.529, 9.481, 10.284], [10.912, 1.694, 2.039], [9.689, 3.664, 5.042], [3.876, 9.084, 7.294], [8.551, 10.287, 9.734], [1.877, 7.76, 4.315], [4.398, 3.378, 5.181], [0.491, 4.606, 0.293], [3.627, 7.806, 2.148], [3.264, 3.682, 9.062]], "Ta": [[10.882, 7.194, 7.809], [9.879, 0.342, 2.976], [2.008, 0.073, 10.669], [2.59, 9.04, 5.82], [5.491, 1.955, 6.057], [10.159, 3.32, 3.198], [7.007, 6.619, 10.302], [1.714, 5.788, 0.984], [3.768, 2.95, 10.658], [4.052, 0.44, 3.076]], "Ti": [[7.169, 3.388, 8.371], [8.959, 6.845, 2.851]], "Zr": [[7.18, 9.358, 1.965], [8.696, 1.871, 5.506], [10.899, 2.683, 0.066], [4.157, 10.686, 8.609], [3.126, 3.569, 3.284], [5.275, 7.373, 6.774], [10.565, 3.984, 7.287], [3.824, 6.593, 3.977], [1.36, 1.568, 5.684], [9.396, 0.986, 8.733], [3.546, 4.339, 7.028], [8.617, 8.871, 5.369], [9.915, 9.195, 10.81], [7.425, 3.758, 0.572], [1.785, 9.01, 2.48], [0.713, 6.002, 4.325], [4.203, 7.86, 0.229]]}}, "structure_relaxed_by_dft": {"cubic_cell_side_angstrom": 10.91, "positions_angstrom": {"Nb": [[7.677, 9.081, 8.31], [6.345, 4.53, 4.038]], "O": [[10.722, 1.425, 4.465], [3.938, 6.13, 7.574], [8.861, 10.229, 7.224], [5.614, 3.198, 10.672], [1.887, 1.988, 0.153], [2.065, 0.005, 8.801], [4.094, 2.137, 2.132], [6.304, 8.247, 0.52], [1.615, 3.299, 6.766], [5.264, 0.767, 4.606], [2.55, 6.748, 10.576], [5.516, 3.536, 7.467], [1.047, 3.663, 3.723], [0.015, 8.337, 9.274], [9.287, 3.339, 1.235], [3.012, 4.2, 1.062], [4.279, 8.174, 5.11], [3.96, 1.029, 10.242], [8.76, 10.6, 1.535], [8.443, 7.858, 9.77], [4.708, 4.988, 3.054], [2.704, 1.678, 4.187], [6.528, 7.338, 8.418], [10.447, 2.838, 9.072], [7.934, 2.17, 9.589], [5.179, 6.229, 10.429], [0.772, 7.242, 1.84], [2.716, 5.337, 5.187], [2.838, 10.67, 1.631], [9.906, 7.443, 4.275], [0.107, 5.718, 6.192], [10.732, 5.508, 8.638], [1.682, 10.613, 6.192], [7.693, 5.76, 0.991], [7.719, 5.695, 3.756], [9.018, 8.063, 1.432], [1.413, 7.94, 6.844], [6.116, 10.007, 8.682], [2.258, 5.566, 2.862], [2.948, 9.987, 4.006], [10.739, 0.516, 10.248], [10.241, 1.695, 6.89], [5.528, 5.985, 5.273], [8.669, 2.001, 3.365], [0.907, 9.57, 0.613], [6.692, 3.581, 2.432], [6.97, 3.066, 5.078], [7.41, 4.833, 9.546], [10.136, 5.282, 2.896], [0.12, 9.846, 3.302], [4.137, 1.21, 7.148], [9.226, 7.72, 7.06], [8.489, 3.736, 7.284], [7.581, 8.292, 3.568], [6.914, 8.713, 6.333], [8.68, 10.726, 4.528], [5.543, 10.43, 2.315], [7.151, 1.447, 6.948], [3.511, 9.467, 10.25], [10.902, 1.693, 2.031], [9.688, 3.658, 5.049], [3.869, 9.066, 7.284], [8.541, 10.271, 9.703], [1.866, 7.753, 4.305], [4.43, 3.393, 5.151], [0.467, 4.609, 0.295], [3.611, 7.789, 2.133], [3.274, 3.667, 9.056]], "Ta": [[10.861, 7.174, 7.797], [9.863, 0.342, 2.97], [1.994, 0.066, 10.637], [2.586, 9.023, 5.799], [5.496, 1.941, 6.044], [10.142, 3.317, 3.192], [7.006, 6.605, 10.294], [1.698, 5.788, 0.976], [3.767, 2.936, 10.662], [4.033, 0.456, 3.058]], "Ti": [[7.155, 3.378, 8.386], [8.92, 6.825, 2.834]], "Zr": [[7.16, 9.365, 1.955], [8.69, 1.857, 5.489], [10.879, 2.677, 0.067], [4.155, 10.672, 8.588], [3.118, 3.582, 3.275], [5.269, 7.383, 6.773], [10.552, 3.978, 7.28], [3.811, 6.591, 3.956], [1.363, 1.57, 5.685], [9.391, 0.981, 8.697], [3.55, 4.331, 7.019], [8.616, 8.852, 5.352], [9.9, 9.172, 10.796], [7.406, 3.748, 0.618], [1.767, 9.003, 2.477], [0.702, 5.99, 4.317], [4.193, 7.841, 0.215]]}}, "run_times": ["melt and quench on the learned potential PET-MAD-S 1.6, 6 runs (99 to 102 atoms): 3,774 to 10,628 s each on 4 vCPUs (AMD EPYC, Intel Xeon).", "r²SCAN+rVV10 relaxation in VASP, 6 runs (99 to 102 atoms): 328 to 1,064 s each on 16 vCPUs (AMD EPYC, Intel Xeon).", "r²SCAN response to a field in VASP, 4 runs (99 to 102 atoms): 1,152 to 1,745 s each on 16 vCPUs (AMD EPYC, Intel Xeon).", "r²SCAN response to a field in VASP (again, by damped steps, as the Born charges had missed their sum rule) (99 atoms): 4,601 s on 16 vCPUs (AMD EPYC).", "r²SCAN+rVV10 force constants in VASP, 4 runs (99 to 102 atoms): 563 to 818 s each on 16 vCPUs (AMD EPYC, Intel Xeon).", "r²SCAN+rVV10 elastic constants in VASP, 6 runs (99 to 102 atoms): 848 to 1,385 s each on 16 vCPUs (AMD EPYC, Intel Xeon).", "HSE06 levels in VASP, 4 runs (99 to 102 atoms): 171 to 322 s each on 16 vCPUs (Intel Xeon).", "r²SCAN optical spectrum in VASP, 4 runs (99 to 102 atoms): 732 to 1,123 s each on 16 vCPUs (AMD EPYC, Intel Xeon)."]}